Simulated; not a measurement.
{"formula": "Mg2CuSi2", "space_group": "C2/m", "property": "electric field gradients and quadrupole couplings", "method": {"name": "r²SCAN", "program": "dft", "known_error": "In our tests on 74 crystals, 83 quadrupole couplings of various elements lay typically 10% from the measured ones, and within 25% four times in five, though small ones can be far off."}, "notes": ["The gradients are for atoms at rest. Vzz is the tensor's principal value of largest size. A coupling is the size of eQVzz/h, for the isotope's tabulated quadrupole moment Q (Stone, IAEA, INDC(NDS)-0833, 2021). A site's number counts its element's sites in the structure's order."], "values": {"sites": {"Mg1": {"Vzz_1e21_V_per_m2": 0.48, "asymmetry": 0.04, "isotope": "25Mg", "quadrupole_coupling_size_MHz": 2.31, "highest_NQR_line_MHz": 0.691}, "Mg2": {"Vzz_1e21_V_per_m2": 0.6, "asymmetry": 0.49, "isotope": "25Mg", "quadrupole_coupling_size_MHz": 2.9, "highest_NQR_line_MHz": 0.834}, "Cu": {"Vzz_1e21_V_per_m2": 1.94, "asymmetry": 0.62, "Vzz_axis": "towards a neighbouring Si", "isotope": "63Cu", "quadrupole_coupling_size_MHz": 10.3, "highest_NQR_line_MHz": 5.48}, "Si1": {"Vzz_1e21_V_per_m2": 1.94, "asymmetry": 0.13}, "Si2": {"Vzz_1e21_V_per_m2": -1.45, "asymmetry": 0.37}}}, "structure": {"cell": {"a": 9.645, "b": 4.043, "c": 9.57, "beta": 117.76}, "sites": [["Mg", "4i", 0.0051, 0, 0.3257], ["Mg", "4i", 0.1912, 0, 0.1078], ["Cu", "4i", 0.2754, 0, 0.6465], ["Si", "4i", 0.3631, 0, 0.4371], ["Si", "4i", 0.482, 0, 0.115]], "relaxed_in": "r²SCAN", "starting_structure": "a calculated one from the Alexandria database"}, "ground_state": {"method": "r²SCAN", "program": "dft", "energy_above_hull_meV_per_atom": 57, "magnetic_order": "none"}, "notes_on_the_results": {"notes": ["By Löwdin's projections, Cu's d orbitals hold 9.73 electrons, and dxy + dx²−y² − (dxz + dyz)/2 − dz² is −0.03, with z along the axis of Vzz. These counts move charge from anions to cations, so they compare only between sites with like neighbours, and to about 0.03 electron. A positive imbalance makes Vzz more positive, but uneven p orbitals, which aren't counted, often outweigh it.", "At Mg1, Mg2, Si1 and Si2, a coarser mesh of k-points may change the gradient by up to a quarter, or by 0.04 × 10²¹ V/m² where it is small."]}, "run_times": {"this_property": ["r²SCAN single point with electric field gradients, 2 runs (10 atoms): 13 s (1,200 k-points) and 25 s (2,400 k-points) on 16 vCPUs (AMD EPYC).", "r²SCAN single point (10 atoms, 540 k-points): 9 s on 16 vCPUs (AMD EPYC).", "Together these used 13 vCPU-minutes."]}}